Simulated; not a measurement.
{"material": "amorphous Ge₄₈Te₅₂", "family": "selector and phase-change alloys", "design": {"base": "Ge", "second": "Te", "second_percent": 52, "third": null, "third_percent": 0, "fourth": null, "fourth_percent": 0}, "nominal_atomic_percent": {"Ge": 48.0, "Te": 52.0}, "method": "One cell of this glass, which learned potentials quenched from the melt and DFT then relaxed. One cell's values scatter about the glass's. The melts were cooled under a load, which was chosen to bring six trial glasses near their measured densities. So fast a quench leaves more disorder than a real glass has, and the composition may really crystallise or unmix. VASP then calculated the cells in r²SCAN+rVV10 at one k-point, without spin. A cell counts as relaxed if no force is over 0.15 eV/Å. A learned potential proposes how the ions follow a strain or a field, and directions in which it slides are pinned. That can leave one cell's modulus a fifth too high. The moduli are Voigt's averages, an upper bound. Neighbours are counted within 0.4 Å of the sum of their covalent radii but not across four-membered rings, and their means are over the atoms. The mean bond length averages each kind of bond's median. The formation energy is from the elements' crystals and molecules, whose runs had their own cutoff and k-meshes, with no correction. The electrons' responses are plain r²SCAN's. The spectrum is of independent electrons on a finer mesh, with the empty bands raised by HSE06's shift. Tauc's line is fitted where α is 100,000 to 400,000 per cm. The index is at 1550 nm, from that spectrum alone. The index leaves out the defects' absorption, below the Tauc gap or under 0.25 eV in r²SCAN. A nearly gapless cell's index can be a fifth from the others'.", "check_against_measurements": {"summary": "Against measurements on chalcogenide films and glasses, this method's mean error, and its root-mean-square error in a change, were: density 3% low and 4% (32 cases, and 1 with no value); Young's modulus 14% low and 20% (32 cases); index 7% high and 11% (18 cases); dielectric constant κ 4% high and 24% (8 cases, and 2 with no value); Tauc gap 22% low and 29% (27 cases). Over amorphous materials of all sorts, they were 1% high and 2% for 50 bond lengths, and 1% high and 13% for 53 coordination numbers. Between like materials the Tauc gap did no better than predicting no change. There were too few cases to judge dielectric constant κ. No formation energy or thermal conductivity was compared.", "properties": {"density": {"bar": "met", "least_change_taken_as_resolved": "10%"}, "Young's modulus": {"bar": "missed, with an error in a change of 20%, against a bar of 13% and 44% for predicting no change", "least_change_taken_as_resolved": "22%"}, "refractive index": {"bar": "missed, with an error in a change of 11%, against a bar of 3.5% and 22% for predicting no change", "least_change_taken_as_resolved": "13%"}, "mean bond length": {"bar": "missed, with an error in a change of 2.7% among films, against a bar of 2% and 22% for predicting no change", "least_change_taken_as_resolved": "4%"}, "mean coordination number": {"bar": "missed, with an error in a change of 13% (15% among films), against a bar of 10% and 69% for predicting no change", "least_change_taken_as_resolved": "17%"}}, "failed": {"Tauc gap, between like materials": "an error in a change of 29%, against a bar of 9% and 24% for predicting no change"}}, "atoms_in_the_cell": {"Ge": 48, "Te": 52}, "density_g_per_cm3": 5.482, "youngs_modulus_gpa": 28.935, "mean_coordination": 2.92, "mean_bond_length_angstrom": 2.676, "formation_energy_ev_per_atom": 0.053, "bulk_modulus_gpa": 21.217, "shear_modulus_gpa": 11.367, "failures": [], "structure_from_the_learned_potential": {"cubic_cell_side_angstrom": 14.449, "positions_angstrom": {"Ge": [[10.169, 13.065, 5.817], [3.291, 4.527, 14.302], [5.896, 6.519, 1.916], [2.739, 5.325, 8.621], [14.206, 8.696, 4.721], [6.777, 14.08, 9.614], [8.54, 1.963, 12.306], [10.623, 8.362, 13.689], [6.201, 2.449, 12.25], [10.911, 13.401, 1.987], [5.099, 0.5, 11.308], [1.891, 8.669, 13.149], [7.037, 2.413, 2.893], [12.144, 2.337, 5.122], [13.462, 12.203, 8.571], [9.219, 6.417, 6.856], [3.483, 11.985, 10.339], [5.256, 2.989, 14.401], [0.458, 3.372, 8.158], [11.636, 4.024, 9.656], [10.522, 7.29, 3.345], [2.299, 13.674, 13.865], [3.366, 8.346, 9.968], [9.307, 0.897, 2.516], [3.951, 10.633, 3.114], [11.591, 6.951, 6.514], [0.271, 13.131, 6.578], [8.408, 5.218, 10.508], [14.149, 9.811, 9.312], [12.362, 1.898, 14.244], [0.844, 4.299, 13.535], [3.507, 7.145, 4.829], [0.66, 5.822, 2.66], [14.055, 0.58, 5.017], [5.834, 12.103, 6.486], [0.229, 12.001, 2.581], [10.896, 9.86, 3.632], [3.683, 1.593, 5.777], [7.185, 8.496, 3.011], [7.112, 12.598, 2.759], [2.028, 1.593, 8.933], [8.107, 11.407, 12.315], [4.545, 5.334, 3.583], [11.222, 14.112, 12.351], [1.409, 12.559, 11.719], [11.696, 8.341, 9.893], [9.247, 7.575, 10.169], [11.772, 10.601, 14.073]], "Te": [[9.686, 1.151, 5.357], [12.955, 6.251, 8.576], [1.631, 6.618, 6.514], [4.373, 6.887, 14.26], [8.107, 8.48, 7.992], [2.668, 1.486, 11.455], [11.212, 2.697, 2.135], [9.085, 0.891, 10.003], [2.231, 11.311, 0.859], [5.895, 4.694, 11.048], [4.93, 13.149, 13.147], [1.658, 6.751, 11.02], [5.801, 3.626, 5.036], [14.223, 3.506, 11.299], [7.264, 4.424, 0.975], [5.459, 8.881, 5.141], [4.176, 2.934, 8.124], [6.464, 0.197, 7.106], [4.733, 13.052, 4.156], [1.178, 0.1, 3.034], [9.058, 4.123, 8.175], [4.241, 9.851, 11.891], [9.969, 4.13, 12.364], [1.252, 11.151, 5.032], [10.748, 11.471, 11.653], [2.669, 3.956, 2.398], [8.519, 5.851, 4.438], [4.927, 6.927, 8.516], [12.171, 12.562, 4.205], [11.956, 9.487, 6.313], [14.046, 13.986, 10.423], [8.194, 11.389, 5.095], [12.566, 2.023, 8.016], [0.422, 2.295, 0.647], [14.415, 10.356, 11.985], [6.045, 10.439, 1.369], [12.867, 13.61, 0.18], [8.193, 8.568, 12.378], [8.931, 0.016, 13.949], [7.13, 11.526, 9.737], [5.097, 1.052, 1.657], [12.559, 5.845, 4.381], [2.126, 8.094, 2.863], [14.399, 6.472, 0.171], [10.829, 12.531, 8.288], [2.324, 10.248, 8.489], [2.625, 13.839, 7.574], [10.193, 6.402, 0.933], [12.187, 7.003, 12.098], [13.142, 9.271, 2.249], [9.641, 11.227, 1.199], [1.14, 2.78, 5.573]]}}, "structure_relaxed_by_dft": {"cubic_cell_side_angstrom": 14.527, "positions_angstrom": {"Ge": [[10.204, 13.115, 5.872], [3.234, 4.704, 14.37], [6.007, 6.493, 1.878], [3.248, 5.684, 8.489], [14.432, 8.904, 4.844], [6.762, 14.043, 9.701], [8.459, 1.921, 12.439], [10.736, 8.448, 13.558], [6.103, 2.406, 12.302], [10.951, 13.437, 2.01], [5.048, 0.361, 11.376], [2.07, 9.312, 13.636], [6.872, 2.336, 3.046], [11.98, 2.325, 5.194], [13.508, 12.211, 8.532], [9.519, 6.175, 6.675], [3.437, 12.179, 10.176], [5.137, 3.038, 14.471], [0.473, 3.364, 8.289], [11.793, 4.146, 9.766], [10.731, 7.22, 3.273], [2.181, 13.89, 13.82], [3.497, 8.487, 10.241], [9.227, 0.779, 2.51], [4.341, 10.446, 3.244], [11.925, 6.816, 6.267], [0.194, 13.262, 6.573], [8.487, 5.183, 10.513], [14.291, 9.846, 9.298], [12.396, 1.937, 14.437], [0.725, 4.375, 13.66], [3.58, 7.284, 4.848], [0.751, 6.225, 2.567], [14.002, 0.684, 5.06], [5.794, 12.156, 6.547], [0.166, 12.012, 2.601], [10.945, 9.857, 3.711], [3.543, 1.907, 5.965], [7.521, 8.33, 2.896], [7.223, 12.66, 2.874], [1.326, 1.172, 9.284], [8.154, 11.372, 12.275], [4.544, 5.45, 3.576], [11.165, 14.249, 12.585], [1.443, 12.676, 11.679], [11.973, 8.287, 9.866], [9.511, 7.489, 10.037], [11.891, 10.668, 14.094]], "Te": [[9.554, 1.084, 5.53], [13.186, 6.246, 8.48], [1.719, 6.777, 6.6], [4.486, 7.023, 14.35], [8.561, 8.37, 7.716], [2.641, 1.501, 11.555], [11.16, 2.636, 2.228], [9.035, 0.812, 10.133], [2.27, 11.481, 0.846], [5.966, 4.703, 11.113], [4.874, 13.256, 13.416], [1.965, 6.397, 10.726], [5.713, 3.794, 5.145], [14.166, 3.472, 11.442], [7.239, 4.26, 1.039], [5.685, 8.836, 5.15], [3.96, 3.138, 8.364], [6.277, 0.179, 7.243], [4.741, 13.004, 4.144], [0.993, 0.092, 3.029], [9.145, 4.037, 8.167], [4.238, 10.266, 12.113], [9.981, 4.039, 12.392], [1.289, 11.309, 5.085], [10.843, 11.616, 11.748], [2.541, 4.169, 2.441], [8.756, 5.551, 4.27], [5.311, 7.309, 8.743], [12.212, 12.561, 4.245], [12.146, 9.418, 6.329], [14.004, 14.051, 10.455], [8.232, 11.431, 5.217], [12.557, 2.102, 8.108], [0.412, 2.344, 0.736], [0.047, 10.429, 11.979], [6.314, 10.469, 1.434], [12.897, 13.742, 0.189], [8.333, 8.59, 12.2], [8.862, 14.506, 14.13], [7.176, 11.471, 9.712], [4.739, 1.239, 1.78], [12.975, 5.606, 4.072], [2.25, 8.436, 2.907], [14.216, 6.571, 0.186], [10.849, 12.386, 8.308], [2.408, 10.26, 8.552], [2.515, 13.954, 7.659], [9.801, 6.771, 0.851], [12.262, 6.849, 12.103], [13.243, 9.237, 2.37], [9.792, 11.18, 1.218], [0.996, 2.914, 5.613]]}}, "run_times": ["melt and quench on a learned NEP in LAMMPS, and an anneal on PET-MAD-S 1.6, 6 runs (100 atoms): 941 to 1,327 s each on 4 vCPUs (AMD EPYC).", "r²SCAN+rVV10 relaxation in VASP, 6 runs (100 atoms): 677 to 1,501 s each on 16 vCPUs (AMD EPYC, Intel Xeon).", "r²SCAN response to a field in VASP (100 atoms): 2,201 s on 16 vCPUs (AMD EPYC).", "r²SCAN+rVV10 force constants in VASP (100 atoms): 415 s on 16 vCPUs (AMD EPYC).", "r²SCAN+rVV10 elastic constants in VASP, 6 runs (100 atoms): 776 to 1,360 s each on 16 vCPUs (AMD EPYC, Intel Xeon).", "HSE06 levels in VASP, 4 runs (100 atoms): 151 to 195 s each on 16 vCPUs (AMD EPYC, Intel Xeon).", "r²SCAN optical spectrum in VASP, 4 runs (100 atoms): 371 to 594 s each on 16 vCPUs (AMD EPYC, Intel Xeon).", "r²SCAN response to a field in VASP, with no result, 3 runs: 56 to 70 s each on 16 vCPUs (AMD EPYC, Intel Xeon)."]}